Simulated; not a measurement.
{"formula": "Fr4TcO5", "space_group": "I4", "property": "refractive index and optical absorption", "method": {"name": "r²SCAN by independent particles, moved to HSE06's gap, without excitons, local fields, phonons or spin–orbit coupling", "program": "dft", "known_error": "We have no test on magnets, and in our tests on 54 other crystals with direct gaps over 1.2 eV, it missed the refractive index measured below the gap by 3% on average."}, "notes": ["Spin–orbit coupling, which is left out, may change the gap and this spectrum.", "The onsets share the error of HSE06's gap. In our one test on a magnet of a 4d or 5d metal HSE06's gap was about 2 eV wider than the measured one, and in 44 magnetic insulators of 3d metals it missed by 0.7 eV on average.", "Coordinates of k are in the reciprocal axes of the conventional cell.", "The remaining notes are on the crystal's structure and ground state.", "Nearly all the compounds of Fr from which the hull is built are copies of like elements' compounds, so a missing competing phase is likelier than usual.", "r²SCAN can choose the wrong magnetic order, or give one to a crystal that really has none."], "caution": "Some of these results are doubtful; see the notes after them.", "structure": {"cell": {"a": 8.988, "c": 6.173}, "sites": [["Fr", "8c", 0.1105, 0.3013, 0], ["Tc", "2a", 0, 0, 0.4503], ["O", "2a", 0, 0, 0.1665], ["O", "8c", 0.0662, 0.1922, 0.5325]], "relaxed_in": "r²SCAN", "starting_structure": "a guess, made by putting other elements into another crystal's structure, with its cell estimated from like compounds, by learned potentials and a fit to DFT's volumes"}, "values": {"refractive_index_at_long_wavelengths": 1.96, "electronic_permittivity": 3.86, "refractive_index_at_589_nm": 2.25, "refractive_index_at_589_nm_by_polarisation": {"across c": 2.39, "along c": 1.95}, "birefringence_at_long_wavelengths": 0.139, "birefringence_at_589_nm": 0.437, "abbe_number": null, "onset_of_direct_absorption_at_1_per_μm_eV": 2.08, "onset_above_band_gap_eV": 0.04, "onset_of_direct_absorption_at_10_per_μm_eV": 2.2, "direct_absorption_at_589_nm_per_μm": 2.0, "efficiency_of_an_ideal_solar_cell_0.5_μm_thick_by_direct_absorption_percent": 11.3}, "ground_state": {"method": "r²SCAN", "program": "dft", "energy_above_hull_meV_per_atom": 0, "magnetic_order": "ferromagnetic", "kind_of_order_is_decided_in_this_method": false}, "notes_on_the_results": {"notes": ["Every transition is moved up by 1.26 eV, which makes the least direct gap 2.06 eV, as in HSE06. The band gap in HSE06 is 2.03 eV, and without phonons nothing is absorbed between the two.", "The transition across r²SCAN's least direct gap, at a point near k = (0.27, 0.07, 0), is weak: its Kane energy 2|p|²/m is 0.02 eV, as a mean over polarisations (0.03 across c and 0.00 along c). The first transition at that point whose mean Kane energy is 1 eV or more lies 2.82 eV higher.", "Some polarisation reaches 1 per μm at 2.07 eV, and at 2.21 eV all of them do, a spread of 0.14 eV. By axis, it is first reached at 2.07 eV across c and 2.21 eV along c.", "Up to 9 eV, the mean ε₂, smoothed by 0.1 eV, has 6 peaks, of which the lowest in energy and the most prominent are 1.2 at 2.2 eV, 4.6 at 4.8 eV, 4.1 at 6.3 eV and 3.3 at 8.4 eV.", "Light of 589 nm lies above the direct gap, so the index there is the real part of a complex one, which we haven't tested and which can change fast with the wavelength. The mean index doesn't rise from 656 nm to 486, where it is 2.08 and 1.95, so it has no Abbe number.", "Sunlight (AM1.5G) offers 13.9 mA/cm² above the band gap of 2.03 eV, of which a film 500 nm thick on a mirror, with no reflection at its front, absorbs 7.2. With only the radiative loss of a perfect absorber with that gap, a film's efficiency would be 11.3%. That is as uncertain as the absorption near the edge.", "The shift exceeds the gap that it corrects, so the strength of the absorption near the edge is uncertain. Where that absorption is strong, the index is uncertain too, even at long wavelengths. In a magnet one shift for all transitions is crude, and those within an ion's own shell, which colour many such crystals, are missing.", "The remaining notes are on the crystal's structure and ground state.", "The magnetic order is undecided, since the lowest states are too close to rank with confidence.", "The gap depends on the order: in r²SCAN and on the same k-points, another state, with opposed spins and no net moment, has a gap that is 0.08 eV wider.", "Without a U, the gap in r²SCAN of a compound with moments on an open d shell can be several times too narrow."]}, "run_times": {"this_property": ["HSE06 single point with band energies (10 atoms, 45 k-points, bands at 7 k-points, spin-polarised): 53 s on 32 vCPUs (Intel Xeon).", "r²SCAN single point with independent-particle optics, 2 runs (10 atoms, 6×6×6 k-mesh, spin-polarised): 64 s (1 k-point for the optics, 21 empty bands) and 4.8 min (51 empty bands, k·p interpolation between the k-points) on 16 vCPUs (Intel Xeon).", "Together these used 2.0 vCPU-hours."]}}